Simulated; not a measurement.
{"formula": "C3H5CuIN3S", "space_group": "P2_1/c", "property": "refractive index and optical absorption", "method": {"name": "r²SCAN+rVV10 by independent particles, moved to HSE06's gap, without excitons, local fields, phonons or spin–orbit coupling", "program": "dft", "known_error": "In our tests on 54 crystals with direct gaps over 1.2 eV, it missed the refractive index measured below the gap by 3% on average, while Abbe numbers were about a quarter too high, and absorption near the edge was often only half the measured."}, "notes": ["Local fields would lower the index and the absorption most for light polarised perpendicular to its chains. If p, d or f levels of I form a band edge, spin–orbit coupling mixes them, which can brighten a weak or forbidden transition, though not one that parity forbids, and can shrink the spread between polarisations.", "The onsets share the error of HSE06's gap. In our tests on 80 compounds of Cu or Ag, HSE06 missed the measured gap by 0.35 eV on average, and was usually too narrow.", "Coordinates of k are in the reciprocal axes of the conventional cell.", "The remaining notes are on the crystal's structure and ground state.", "r²SCAN binds monovalent Cu in halides too weakly against divalent Cu and the metal, by 0.3 to 0.5 eV for each Cu atom in our tests against measurement. So it makes the real CuCl, CuBr and CuI unstable, and halides with less Cu too stable.", "r²SCAN+rVV10 puts Cu's and Ag's filled d levels too high, so such a compound's gap is typically 0.6 to 1.1 eV too narrow, and can close."], "caution": "Some of these results are doubtful; see the notes after them.", "structure": {"cell": {"a": 5.662, "b": 13.086, "c": 10.913, "beta": 114.9}, "sites": [["Cu", "4e", 0.2288, 0.0009, 0.4871], ["C", "4e", 0.2505, 0.7212, 0.2349], ["C", "4e", 0.3739, 0.1155, 0.254], ["C", "4e", 0.4099, 0.133, 0.0628], ["N", "4e", 0.1868, 0.0647, 0.1528], ["N", "4e", 0.2075, 0.0744, 0.0335], ["N", "4e", 0.4826, 0.6603, 0.3047], ["H", "4e", 0.0497, 0.0168, 0.1581], ["H", "4e", 0.1689, 0.7403, 0.3061], ["H", "4e", 0.1101, 0.6774, 0.1506], ["H", "4e", 0.3005, 0.7083, 0.6978], ["H", "4e", 0.4832, 0.1583, 0.9914], ["S", "4e", 0.4367, 0.1242, 0.4203], ["I", "4e", 0.179, 0.0893, 0.6921]], "relaxed_in": "r²SCAN+rVV10", "starting_structure": "a measured one from the Crystallography Open Database"}, "values": {"refractive_index_at_long_wavelengths": 1.9, "electronic_permittivity": 3.61, "refractive_index_at_589_nm": 1.96, "refractive_index_at_589_nm_by_polarisation": {"along b": 1.85, "at 7° from a": 1.9, "nearly perpendicular to the ab plane": 2.12}, "birefringence_at_long_wavelengths": 0.233, "birefringence_at_589_nm": 0.278, "abbe_number": 19, "onset_of_direct_absorption_at_1_per_μm_eV": 3.76, "onset_above_band_gap_eV": 0.03, "onset_of_direct_absorption_at_10_per_μm_eV": 3.81, "direct_absorption_at_589_nm_per_μm": 0, "efficiency_of_an_ideal_solar_cell_0.5_μm_thick_by_direct_absorption_percent": 0.4}, "ground_state": {"method": "r²SCAN+rVV10", "program": "dft", "energy_above_hull_meV_per_atom": 214, "magnetic_order": "none"}, "notes_on_the_results": {"notes": ["Every transition is moved up by 1.13 eV, which makes the least direct gap 3.76 eV, as in HSE06. The band gap in HSE06 is 3.73 eV, and without phonons nothing is absorbed between the two.", "The transition across r²SCAN+rVV10's least direct gap, at a point near k = (0.38, 0, −0.31), is weak: its Kane energy 2|p|²/m is 0.07 eV, as a mean over polarisations. The first transition at that point whose mean Kane energy is 1 eV or more lies 0.10 eV higher. But absorption is strong just above that gap, so the transition across the least direct gap doesn't describe the edge.", "Some polarisation reaches 1 per μm at 3.76 eV, and at 3.99 eV all of them do, a spread of 0.23 eV. The first polarisation lies nearly perpendicular to the ab plane and the last at 3° from a, 81° apart.", "Up to 11 eV, the mean ε₂, smoothed by 0.1 eV, has peaks of 2.8 at 4.0 eV, 3.1 at 6.0 eV and 5.7 at 8.5 eV.", "Spin–orbit coupling, which is left out, narrows the least direct gap by 0.06 eV, and may move the onsets by as much."]}, "run_times": {"this_property": ["HSE06 single point with band energies (56 atoms, 20 k-points, bands at 8 k-points): 52 s on 32 vCPUs (AMD EPYC).", "r²SCAN+rVV10 single point with independent-particle optics (56 atoms, 36 k-points, 18-point k-mesh for the optics, 308 bands, k·p interpolation between the k-points): 72 s on 16 vCPUs (AMD EPYC).", "r²SCAN+rVV10 single point with independent-particle optics (56 atoms, 36 k-points, 1 k-point for the optics, 85 empty bands): 47 s on 16 vCPUs (AMD EPYC).", "Together these used 59 vCPU-minutes."]}}